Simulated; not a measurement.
{"formula": "Rb4U3O10", "space_group": "Cmmm", "property": "relaxed structure and formation energy", "method": {"name": "r²SCAN+U (U = 1 eV on uranium)", "program": "dft", "known_error": "On oxides and halides of Ce and uranium in our tests, it missed measured formation enthalpies by 0.04 eV per atom on average."}, "notes": ["A learned potential took the relaxation's first steps, and DFT finished it. No distortion of lower symmetry was looked for, except any that an order of spins or orbitals brings, so the crystal may be unstable against one.", "The values with spin–orbit coupling rest on a further run, with no atom moved and the spins started along c. All the others leave it out.", "The hull is built from a list of measured and predicted phases of these elements, in the same method. Most of those were relaxed by a learned potential and then loosely by DFT, which in a few left the potential's cell as it was.", "The energies of the metals with a U, and of O₂, F₂ and Cl₂, each have a shift that is fitted to measured formation enthalpies.", "A label such as Rb1 counts that element's sites, in the structure's order.", "The formation energy is relative to bcc Rb, uranium's fitted energy and O₂'s fitted energy.", "Our list of phases has no other structure of this formula, so none was compared.", "The moments on uranium are the spins alone, without the orbital moment, which opposes the spin and is usually as large or larger. The real moments on uranium, and their order, may be quite different, or they may vanish.", "Uranium has no stable isotope, so this crystal is radioactive.", "The formation energy isn't corrected for spin–orbit coupling.", "In our tests on UO₂, CeO₂ and CeF₃, the gap in r²SCAN+U was about 1 to 3 eV too narrow (against the measured gaps in Chen and Kaltsoyannis, J. Phys. Chem. C 126, 11426, 2022; Lukens et al., Chemical Science, 2023; and Itoh et al., Journal of Luminescence, 2009).", "With spin–orbit coupling a gap in r²SCAN+U is usually too narrow, so it needn't be nearer the real one than the gap without.", "r²SCAN+U can choose the wrong magnetic order, or give one to a crystal that really has none.", "With a U, an order of the f orbitals can distort a crystal far more than it really does."], "caution": "Some of these results are doubtful; see the notes after them.", "structure": {"cell": {"a": 6.141, "b": 31.388, "c": 6.142}, "sites": [["Rb", "4i", 0, 0.2922, 0], ["Rb", "4i", 0, 0.4307, 0], ["Rb", "4j", 0, 0.0693, 0.5], ["Rb", "4j", 0, 0.2076, 0.5], ["U", "2a", 0, 0, 0], ["U", "2c", 0.5, 0, 0.5], ["U", "4i", 0, 0.1381, 0], ["U", "4j", 0, 0.3623, 0.5], ["O", "4i", 0, 0.0679, 0], ["O", "4i", 0, 0.2007, 0], ["O", "4j", 0, 0.3002, 0.5], ["O", "4j", 0, 0.4296, 0.5], ["O", "8o", 0.2524, 0, 0.2524], ["O", "16r", 0.245, 0.363, 0.2552]], "relaxed_in": "r²SCAN+U (U = 1 eV on uranium)", "before_relaxation": {"source": "a calculated one from the Alexandria database", "space_group": "I4/mmm", "cell": {"a": 4.363, "c": 31.703}, "sites": [["Rb", "4e", 0, 0, 0.2925], ["Rb", "4e", 0, 0, 0.431], ["U", "2a", 0, 0, 0], ["U", "4e", 0, 0, 0.1372], ["O", "4c", 0, 0.5, 0], ["O", "4e", 0, 0, 0.0688], ["O", "4e", 0, 0, 0.1994], ["O", "8g", 0, 0.5, 0.1366]]}}, "values": {"formation_energy_eV_per_atom": -2.995, "energy_above_hull_meV_per_atom": 20, "band_gap_eV": 1.39, "gap_is_direct": false, "least_direct_gap_eV": 1.43, "density_g_per_cm3": 6.82, "volume_Å3_per_atom": 17.41, "magnetic_order": "ferrimagnetic", "kind_of_order_is_decided_in_this_method": true, "net_moment_μB_per_formula_unit": 1.0, "band_gap_with_spin_orbit_eV": 1.13, "dimensions_of_bonding": 3, "is_polar": false, "nearest_neighbours_Å": {"U–O": 1.95, "Rb–O": 2.87}, "neighbours": {"Rb1 and Rb4": "9 O at 2.87 to 3.11 Å", "Rb2 and Rb3": "12 O at 3.04 to 3.07 Å [RbO₁₂ cuboctahedron]", "U1 and U2": "6 O at 2.13 to 2.21 Å [UO₆ octahedron]", "U3": "6 O (1 at 1.96, 1 at 2.20 and 4 at 2.22 Å) [UO₆ octahedron, uneven bonds]", "U4": "6 O (1 at 1.95, 1 at 2.11 and 4 at 2.13 Å) [UO₆ octahedron]", "O1, O4, O5 and O6": "2 U at 2.11 to 2.22 Å (179 to 180° apart) and 4 Rb at 3.04 to 3.11 Å", "O2 and O3": "1 U at 1.95 to 1.96 Å and 5 Rb at 2.87 to 3.08 Å"}, "shortest_distances_of_other_pairs_Å": {"Rb–U": 3.75}, "lowest_mixture_of_other_formulas": [{"formula": "RbUO3", "space_group": "Pm-3m", "share_of_atoms": 0.588, "formation_energy_eV_per_atom": -3.158, "structure_is_from": "the Materials Project"}, {"formula": "Rb2UO4", "space_group": "I4/mmm", "share_of_atoms": 0.412, "formation_energy_eV_per_atom": -2.81, "structure_is_from": "the Materials Project"}], "energy_above_that_mixture_meV_per_atom": 20}, "notes_on_the_results": {"notes": ["The crystal's structure is within 0.1 Å of space group I4/mmm.", "The crystal's relaxation began in space group I4/mmm with 17 atoms in the primitive cell, and didn't keep that symmetry.", "Through their 6 O, U1 and U2 each share corners with 6 U (U–O–U 180°). Through their 6 O, U3 and U4 each share corners with 5 U (U–O–U 179 to 180°). That count leaves out Rb.", "Against the structure on which the magnetic orders were first compared, the lowest one's relaxation shifts atoms by up to 0.04 Å.", "Occupations of the f shells' natural orbitals, out of 1 for each spin, with U = 1 eV on uranium: U1, majority 1.00, 0.26, 0.21 × 2, 0.08 × 2, 0.07 and minority 0.18, 0.16 × 2, 0.08 × 2, 0.07, 0.00; U2, majority 1.00, 0.24 × 2, 0.19, 0.09, 0.08 × 2 and minority 0.17 × 2, 0.15, 0.09, 0.07 × 2, 0.00; U3, majority 1.00, 0.30, 0.19 × 2, 0.09 × 2, 0.06 and minority 0.22, 0.15 × 2, 0.08 × 2, 0.06, 0.00; U4, 0.34, 0.26 × 2, 0.14 × 2, 0.12, 0.00 in both spins. These 5f orbitals are found without spin–orbit coupling, which would mix them, so the real states are combinations of them.", "The electrons with a U may settle in several states, and this is the lowest that a search found in this cell. The orbitals with a U have less symmetry than the starting structure, and the atoms were free to follow.", "The band gap runs from the top of the valence bands at the zone-boundary point k = (0.5, 0.5, 0.5) in the majority spin to the bottom of the conduction bands at the zone-boundary point k = (0, 1, 0) in the other. The least direct gap within one spin lies at the zone-boundary point k = (0, 0, 0.5). Here k is in the reciprocal axes of the conventional cell.", "Its band edges weren't searched for again with spin–orbit coupling, so its gap with that may be too wide."]}, "run_times": {"relaxation_and_ground_state": ["The learned potential PET-OMat, first guess at the structure, which DFT may not use (17 atoms): 10 s on 4 vCPUs (Intel Xeon).", "r²SCAN+U single point, 15 runs: from 47 s (17 atoms, 49 k-points, spin-polarised) to 3.9 min (17 atoms, 128 k-points, spin-polarised, light settings) on 4 vCPUs (Intel Xeon), summing to 22 min.", "r²SCAN+U single point, 10 runs (spin-polarised): from 20 s (17 atoms, 200 k-points, light settings) to 4.7 min (34 atoms, 64 k-points, light settings) on 16 vCPUs, summing to 14 min.", "r²SCAN+U search for the lowest filling of the orbitals, 3 runs (spin-polarised, light settings): from 1.9 min (34 atoms, 9 k-points) to 4.0 min (17 atoms, 25 k-points) on 4 vCPUs (Intel Xeon), summing to 9.4 min.", "r²SCAN+U relaxation, 3 runs (spin-polarised): from 88 s (17 atoms, 144 k-points, 7 steps) to 7.1 min (34 atoms, 30 k-points, 12 steps) on 16 vCPUs (Intel Xeon), summing to 11 min.", "r²SCAN+U single point with band energies, 3 runs (34 atoms, spin-polarised): from 77 s (20 k-points, bands at 13 k-points) to 2.9 min (72 k-points, bands at 39 k-points) on 16 vCPUs (Intel Xeon), summing to 6.4 min.", "r²SCAN+U+SOC single point with band energies (34 atoms, 20 k-points, bands at 13 k-points): 12 min on 16 vCPUs (Intel Xeon).", "Together these used 14 vCPU-hours."]}}